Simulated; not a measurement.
{"material": "amorphous SiO₂/largely crystalline HfO₂ with an oxide layer of 75% Lu and 25% Dy", "family": "dipole layers between amorphous silica and largely crystalline hafnia", "design": {"dopant": "Dy", "codopant": "Lu", "share": 75}, "added_cations_1e14_per_cm2": {"Dy": 1.81, "Lu": 5.44}, "method": "Learned potentials made this structure. NEP89 quenched the two films, and PET-MAD relaxed them, and then, with every mass set to 25 u, melted the middle of the stack at 5000 K, held it at 3200 K for 4.5 ps, cooled it to 1400 K in 9 ps and then to 100 K, and relaxed it. r²SCAN in our DFT code at 500 eV (PAW, Γ point, dipole correction) then relaxed it for up to 12 steps, towards 0.12 eV/Å. Atoms tagged 0 stayed where the potentials put them, and those tagged 2 moved as one body. The undoped stacks' and crystalline oxides' values were calculated beforehand in our DFT code, with the same PAW files. A threshold shift is the vacuum step of a blank, which is the same stack with a layer of HfO₂, less this stack's. The learned potential is poor for open 4f shells, so it melted Y in place of Dy, and only the DFT relaxation tells the two apart. There Dy is trivalent, with its 4f electrons held in the core, so their levels are left out of the gap.", "check_against_measurements": "This method missed its check: for six elements, differences between mean shifts were 0.32 V off, where 0.25 was allowed and predicting no change gives 0.44. That supports a large change's direction, and not its size. The other quantities are unchecked. Measured with Dy alone, in other stacks: about −0.25 V from a 1 nm cap, of which an unknown share reached the interface (Van Elshocht et al., Journal of Vacuum Science and Technology B 27, 209, 2009). No measured shift was compared for Lu.", "limits": "There is no silicon channel, gate metal or fixed charge, and the layer was put at the interface by hand. The potentials have no explicit long-range electrostatics. PET-MAD's energies favour large dipoles more than r²SCAN's do, so it probably exaggerates differences between layers. The slab's free faces can set its gap. The melt's height is fixed by an assumed volume for each oxide, which the added thickness mostly repeats.", "note": "This is one small glass. Its step scatters from glass to glass by 0.6 to 1.2 V, depending on the layer, so only the mean of many is a prediction. A state's shares are as our DFT code divides it among the atoms, and another division would give other shares.", "caution": "Some of these results are doubtful; see the notes after them.", "zero_of_the_shifts": "The blank only adds HfO₂ to HfO₂, which should shift nothing, yet its vacuum step lies 0.26 ± 0.05 V from that of the stack with no layer, for an unknown cause. So the zero of these shifts is unsure by about that much, and those from the blank were mostly more negative than the measured ones.", "threshold_shift_of_all_cells_V": {"mean": -0.384, "standard_error": 0.072, "cells": 127, "mean_from_the_stack_with_no_layer": -0.117}, "r2SCAN": {"vacuum_step_hafnia_less_silica_eV": 1.506, "slab_gap_eV": 2.847, "highest_filled_state_shares": {"Si": 0.0, "O": 0.96, "Hf": 0.03, "Lu": 0.0, "Dy": 0.01}, "lowest_empty_state_shares": {"Si": 0.46, "O": 0.54, "Hf": 0.0, "Lu": 0.0, "Dy": 0.0}, "threshold_shift_V": -1.902, "largest_force_left_eV_per_angstrom": 0.052, "dopants": {"Dy": {"effective_coordination_number": 6.22, "oxygen_bond_angstrom": 2.325, "share_of_its_oxygens_on_Si": 0.23, "share_of_its_oxygens_on_Hf": 0.85}, "Lu": {"effective_coordination_number": 5.33, "oxygen_bond_angstrom": 2.214, "share_of_its_oxygens_on_Si": 0.46, "share_of_its_oxygens_on_Hf": 0.62}}, "Si_O_Si_bridges": 41, "oxygens_on_one_Si": 13, "O_O_bonds": 0}, "structure_from_the_learned_potentials": {"cell_angstrom": [10.5, 10.5, 30.0], "elements": "Si O O Si Si Si Si O O Si Si O Si O O O O O O Si O O Si O O O O Si O Si O Si O O O O O O Si O O O Si O Si O Si Si O Si O Si Si O O Si O O O O O O O Si O Si O O O O O O O O O O Hf O O O O O O Hf Hf O Hf Hf Hf Hf O Hf O O Hf Hf Hf O O O O O O Hf Hf O O O O O O O Hf O O Hf O O O O O Hf O Hf O O O O O O O Hf O Hf O Hf Hf O O O Hf O Hf Hf Lu O Dy O Lu O Dy Lu O O Lu O O O Lu Lu O O O O", "tags": "11100111110010101000110110011010100010101011100001110010100110110111010111121121121111111211121121112122112111212211122121112212122112112111221111111111111111111111", "positions_angstrom": [[9.149, 0.728, 12.874], [2.376, 4.277, 13.183], [3.548, 7.835, 11.197], [3.596, 3.694, 6.562], [5.059, 10.08, 8.382], [7.94, 5.365, 13.272], [2.292, 1.386, 17.087], [1.333, 9.355, 14.743], [9.584, 1.818, 11.713], [2.033, 7.289, 11.399], [6.963, 6.134, 8.149], [6.933, 4.547, 8.44], [10.084, 9.242, 10.786], [4.485, 0.013, 5.171], [4.741, 3.286, 12.973], [4.47, 0.942, 7.685], [9.647, 1.253, 14.292], [0.477, 1.61, 7.829], [4.698, 9.013, 7.234], [1.615, 8.083, 7.02], [2.627, 4.792, 18.156], [10.218, 5.821, 9.279], [4.222, 6.594, 6.514], [0.1, 4.245, 11.337], [8.177, 3.718, 10.537], [10.227, 4.294, 7.171], [6.672, 10.283, 8.548], [4.656, 9.0, 11.334], [2.643, 1.618, 12.579], [5.058, 1.201, 6.168], [8.974, 6.186, 14.167], [3.952, 9.093, 5.77], [10.018, 10.378, 9.647], [4.401, 7.62, 5.234], [2.312, 8.982, 5.811], [0.42, 6.954, 6.948], [1.602, 7.042, 12.903], [8.428, 6.353, 7.446], [4.337, 3.246, 9.568], [5.656, 6.439, 7.257], [10.048, 9.908, 12.283], [4.059, 3.789, 8.109], [3.177, 3.1, 12.494], [3.385, 3.37, 10.775], [7.275, 3.276, 9.332], [4.502, 2.638, 5.718], [7.608, 0.792, 7.649], [0.862, 3.185, 7.646], [8.03, 2.126, 8.521], [7.39, 7.47, 10.938], [0.942, 8.361, 10.74], [0.825, 4.932, 10.084], [9.959, 5.845, 7.687], [2.048, 3.235, 6.545], [8.772, 8.285, 10.739], [10.395, 0.1, 8.082], [6.841, 6.99, 9.497], [1.39, 3.783, 9.072], [3.802, 5.15, 5.913], [4.543, 9.797, 9.882], [4.482, 9.81, 12.707], [8.996, 0.065, 7.22], [0.564, 6.911, 15.346], [5.405, 3.815, 14.339], [0.916, 9.347, 7.821], [9.289, 3.369, 11.662], [5.796, 2.704, 9.826], [6.194, 8.39, 11.568], [6.688, 1.162, 6.333], [2.005, 5.928, 10.5], [2.917, 7.122, 7.429], [7.671, 6.205, 11.898], [3.78, 10.492, 20.818], [1.179, 0.68, 20.544], [0.34, 5.968, 19.955], [6.803, 0.327, 24.829], [4.394, 3.751, 18.795], [2.166, 10.319, 17.653], [8.733, 6.104, 23.189], [9.229, 7.692, 21.09], [4.553, 4.709, 15.402], [9.997, 4.063, 22.447], [3.678, 1.997, 17.752], [8.171, 8.97, 16.354], [9.686, 5.544, 16.152], [6.765, 1.793, 20.013], [2.4, 9.627, 19.712], [2.262, 6.464, 19.376], [0.234, 2.43, 21.417], [5.331, 5.904, 23.698], [6.481, 8.365, 20.775], [5.7, 2.314, 21.782], [2.748, 7.902, 20.91], [3.644, 9.495, 23.657], [6.92, 10.166, 19.924], [10.386, 6.02, 21.934], [7.67, 7.682, 22.482], [8.825, 10.459, 20.451], [8.391, 1.741, 17.568], [8.066, 9.088, 18.511], [6.715, 4.905, 24.672], [6.467, 5.071, 13.924], [0.435, 7.605, 22.953], [5.563, 9.946, 23.638], [9.43, 7.41, 18.95], [0.428, 8.92, 19.682], [7.477, 2.77, 22.739], [6.286, 6.14, 21.977], [8.459, 8.87, 14.396], [2.895, 8.099, 18.365], [2.055, 2.567, 22.573], [1.522, 3.62, 20.248], [2.807, 0.639, 22.401], [6.129, 7.974, 23.809], [8.454, 6.982, 16.96], [6.073, 6.367, 19.935], [5.437, 6.6, 17.974], [6.448, 0.359, 22.021], [4.689, 4.191, 22.675], [4.562, 10.338, 15.527], [3.577, 6.635, 24.2], [2.981, 4.127, 21.686], [0.621, 6.86, 17.794], [1.447, 8.365, 16.543], [8.612, 9.361, 23.1], [9.956, 0.895, 22.544], [5.984, 3.072, 17.622], [8.968, 2.491, 24.778], [8.058, 4.365, 15.859], [1.904, 5.73, 22.166], [4.524, 1.381, 23.225], [0.678, 3.913, 18.363], [3.926, 5.472, 20.169], [8.245, 1.02, 23.659], [7.943, 6.213, 19.51], [10.213, 9.489, 21.753], [8.369, 4.146, 23.874], [9.614, 2.65, 19.757], [2.402, 1.597, 15.537], [4.127, 2.756, 20.502], [2.527, 7.762, 22.956], [1.522, 9.694, 22.705], [7.787, 3.196, 18.835], [5.497, 1.171, 16.769], [4.663, 8.467, 16.987], [7.563, 0.495, 12.823], [9.967, 0.42, 18.633], [6.205, 4.32, 19.737], [10.373, 8.111, 13.77], [10.083, 9.357, 16.919], [2.367, 5.515, 14.937], [6.37, 9.726, 13.977], [0.948, 2.02, 17.771], [6.29, 8.004, 15.67], [8.232, 2.232, 15.461], [5.587, 10.244, 18.199], [9.327, 4.535, 18.036], [8.585, 3.881, 13.028], [6.463, 5.905, 16.195], [2.846, 0.182, 14.084], [0.814, 4.388, 16.257], [6.069, 2.487, 15.018], [7.137, 0.231, 15.86], [3.158, 7.48, 15.842]]}, "structure_after_r2SCAN": {"cell_angstrom": [10.5, 10.5, 30.0], "elements": "Si O O Si Si Si Si O O Si Si O Si O O O O O O Si O O Si O O O O Si O Si O Si O O O O O O Si O O O Si O Si O Si Si O Si O Si Si O O Si O O O O O O O Si O Si O O O O O O O O O O Hf O O O O O O Hf Hf O Hf Hf Hf Hf O Hf O O Hf Hf Hf O O O O O O Hf Hf O O O O O O O Hf O O Hf O O O O O Hf O Hf O O O O O O O Hf O Hf O Hf Hf O O O Hf O Hf Hf Lu O Dy O Lu O Dy Lu O O Lu O O O Lu Lu O O O O", "tags": "11100111110010101000110110011010100010101011100001110010100110110111010111121121121111111211121121112122112111212211122121112212122112112111221111111111111111111111", "positions_angstrom": [[9.171, 0.794, 12.833], [2.501, 4.5, 13.264], [3.581, 7.884, 11.208], [3.596, 3.694, 6.562], [5.059, 10.08, 8.382], [8.07, 5.514, 13.31], [2.412, 1.604, 17.118], [1.457, 9.528, 14.741], [9.619, 1.9, 11.689], [2.046, 7.37, 11.352], [6.963, 6.134, 8.149], [6.933, 4.547, 8.44], [10.117, 9.291, 10.765], [4.485, 0.013, 5.171], [4.882, 3.552, 12.998], [4.47, 0.942, 7.685], [9.661, 1.36, 14.236], [0.477, 1.61, 7.829], [4.698, 9.013, 7.234], [1.615, 8.083, 7.02], [2.735, 5.018, 18.179], [10.23, 5.825, 9.269], [4.222, 6.594, 6.514], [0.149, 4.312, 11.35], [8.219, 3.772, 10.527], [10.227, 4.294, 7.171], [6.672, 10.283, 8.548], [4.697, 9.044, 11.349], [2.827, 1.843, 12.599], [5.058, 1.201, 6.168], [9.132, 6.337, 14.166], [3.952, 9.093, 5.77], [10.026, 10.437, 9.638], [4.401, 7.62, 5.234], [2.312, 8.982, 5.811], [0.42, 6.954, 6.948], [1.562, 7.167, 12.836], [8.428, 6.353, 7.446], [4.381, 3.367, 9.604], [5.656, 6.439, 7.257], [10.093, 9.976, 12.247], [4.059, 3.789, 8.109], [3.312, 3.344, 12.556], [3.478, 3.636, 10.821], [7.3, 3.287, 9.35], [4.502, 2.638, 5.718], [7.608, 0.792, 7.649], [0.862, 3.185, 7.646], [8.03, 2.126, 8.521], [7.439, 7.521, 10.919], [0.988, 8.443, 10.635], [0.863, 4.969, 10.079], [9.959, 5.845, 7.687], [2.048, 3.235, 6.545], [8.799, 8.351, 10.664], [10.395, 0.1, 8.082], [6.866, 6.979, 9.501], [1.39, 3.783, 9.072], [3.802, 5.15, 5.913], [4.544, 9.821, 9.88], [4.552, 9.882, 12.706], [8.996, 0.065, 7.22], [0.704, 7.099, 15.395], [5.54, 4.046, 14.385], [0.916, 9.347, 7.821], [9.326, 3.452, 11.674], [5.813, 2.743, 9.839], [6.224, 8.419, 11.518], [6.688, 1.162, 6.333], [2.022, 6.006, 10.444], [2.917, 7.122, 7.429], [7.789, 6.298, 11.902], [3.898, 10.724, 20.845], [1.301, 0.921, 20.571], [0.457, 6.203, 19.99], [6.925, 0.562, 24.863], [4.516, 3.984, 18.821], [2.329, 10.536, 17.68], [8.855, 6.338, 23.222], [9.351, 7.917, 21.129], [4.68, 4.907, 15.465], [10.119, 4.298, 22.481], [3.807, 2.237, 17.731], [8.313, 9.219, 16.397], [9.812, 5.761, 16.217], [6.893, 2.031, 20.052], [2.519, 9.855, 19.747], [2.378, 6.688, 19.421], [0.36, 2.661, 21.462], [5.453, 6.138, 23.732], [6.604, 8.611, 20.805], [5.819, 2.555, 21.825], [2.873, 8.131, 20.939], [3.766, 9.73, 23.69], [7.052, 10.41, 19.968], [10.506, 6.255, 21.976], [7.792, 7.916, 22.516], [8.945, 10.696, 20.502], [8.523, 1.967, 17.596], [8.238, 9.364, 18.537], [6.838, 5.14, 24.706], [6.59, 5.303, 13.972], [0.558, 7.839, 22.986], [5.685, 10.181, 23.672], [9.558, 7.658, 19.002], [0.546, 9.159, 19.717], [7.599, 3.005, 22.773], [6.401, 6.377, 22.0], [8.564, 9.056, 14.433], [3.014, 8.31, 18.4], [2.177, 2.801, 22.607], [1.647, 3.867, 20.295], [2.93, 0.873, 22.435], [6.251, 8.209, 23.842], [8.572, 7.228, 16.981], [6.185, 6.609, 19.974], [5.557, 6.862, 18.005], [6.571, 0.594, 22.055], [4.811, 4.425, 22.709], [4.678, 10.577, 15.535], [3.699, 6.87, 24.234], [3.102, 4.363, 21.728], [0.722, 7.102, 17.828], [1.561, 8.581, 16.573], [8.734, 9.596, 23.134], [10.078, 1.13, 22.578], [6.116, 3.28, 17.652], [9.09, 2.725, 24.812], [8.184, 4.584, 15.893], [2.026, 5.964, 22.2], [4.646, 1.616, 23.259], [0.786, 4.122, 18.432], [4.045, 5.695, 20.196], [8.368, 1.254, 23.693], [8.05, 6.482, 19.547], [10.333, 9.718, 21.806], [8.492, 4.381, 23.907], [9.749, 2.878, 19.78], [2.449, 1.792, 15.558], [4.257, 2.996, 20.524], [2.649, 7.997, 22.99], [1.644, 9.928, 22.738], [7.912, 3.425, 18.868], [5.638, 1.401, 16.804], [4.759, 8.707, 17.026], [7.602, 0.517, 12.716], [10.091, 0.646, 18.682], [6.333, 4.567, 19.738], [10.477, 8.273, 13.816], [10.222, 9.612, 16.924], [2.494, 5.673, 15.083], [6.439, 9.877, 14.05], [1.089, 2.234, 17.838], [6.391, 8.233, 15.698], [8.381, 2.443, 15.485], [5.731, 10.466, 18.213], [9.445, 4.79, 18.091], [8.644, 3.998, 13.041], [6.601, 6.149, 16.261], [2.957, 0.377, 14.115], [0.915, 4.58, 16.31], [6.226, 2.717, 15.028], [7.263, 0.462, 15.857], [3.277, 7.689, 15.876]]}, "notes_on_the_results": {"known_limit": "Where our DFT code holds a lanthanide's 4f shell in the core, it uses pslibrary's PAW files with an added f projector. That projector was set by agreement with VASP, so a repeat in VASP isn't wholly independent. "}, "run_times": ["melt and quench of 2 cells with the learned potential PET-MAD, 64 runs (164 atoms): 2,667 to 5,602 s each on 4 vCPUs (AMD EPYC, Intel Xeon).", "r²SCAN relaxation in our DFT code, 127 runs (164 atoms): 112 to 2,844 s each on 16 vCPUs (AMD EPYC, Intel Xeon).", "HSE06 single point in our DFT code, 4 runs (164 atoms): 563 to 2,771 s each on 16 vCPUs (AMD EPYC, Intel Xeon)."]}